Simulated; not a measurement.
{"conductor": "Ru (hcp)", "boundary": "(11-24)[1-100] symmetric tilt boundary", "disorientation_deg": 76, "guest": "S", "series": ["The resistance that guests add to the (11-24)[1-100] symmetric tilt boundary of Ru (hcp)", "The resistance that S adds to conductors' grain boundaries"], "method": "Landauer transmission at zero bias between two semi-infinite perfect crystals, from plane-wave PAW DFT in our DFT code, in r²SCAN, PBEsol and LAK (the meta-GGA of Lebeda, Aschebrock and Kümmel), all on one structure. The junction's potential comes from a slab of 119 atoms, with about 15 Å or more of each crystal, k-points that span 38 Å or more, a Gaussian smearing of 0.1 eV and no search for lower electronic states. Each crystal's potential comes from a bulk run of its own. The plane waves fade out smoothly around 450 eV in r²SCAN, 360 eV in PBEsol and 570 eV in LAK. The conductance per area, G, is averaged over the electrons' energies at 300 K, with the atoms at rest, and is summed over 596 inequivalent k-points in r²SCAN, which the program refined. With G₁ and G₂ the perfect crystals' ballistic conductances, the specific resistance is 1/G − (1/G₁ + 1/G₂)/2, a formula that takes the arriving electrons' directions to be randomised. 1 fΩ m² is 10⁻¹⁵ Ω m². Those sizes and methods are of the cell with 3.1 guests per nm². The clean boundary has the same cutoffs, in its own repeat.", "structure_found_by": "The clean boundary is flat, ordered and at 0 K. 1,062 trials on interatomic potentials, ranked by the learned potential PET-MAD, proposed its forms. r²SCAN relaxed the best in a periodic bicrystal, whose boundaries are about 13 Å apart, and this is the lowest that ended soundly, or the simplest that ties with it. It was then set between two perfect crystals at r²SCAN's lattice, which were held at the offset of that bicrystal's grains, and r²SCAN relaxed the 20 Å between them again, in a slab with about 7 Å or more of each. At 1.55 guests per nm², a learned potential proposed the guest's sites, r²SCAN relaxed 9 of them, and the lowest sound one was taken. Each denser cell starts from that site in a smaller repeat, with no new search, so it needn't be the lowest form at its coverage, and whether it would form wasn't calculated. Every cell was relaxed as a bicrystal with guests at one of its two boundaries, whose grains could part and slide, and then between perfect crystals as the clean one was. The guests are an ordered array, and not a random one. The dilute guest had no moment over 0.1 μB, so no cell has spin.", "tests": "On 15 ordered grain boundaries in 11 conductors, 25 Å of each crystal in the slab changed the resistance by at most 0.5%. Relaxing a region about 10 Å thicker around each of those boundaries changed its resistance by at most 2%. As a second code, SIESTA with TBtrans repeated 200 of our smaller ordered boundaries in PBEsol, on the same structures and by the same formula. Of those, 95 had a guest, and 183 were drawn at random. It gave no result on 2 more. Our DFT code's whole resistance differed from SIESTA's by a median 1.3%, and by at most 20%. In seven null tests, in which the guest was the host's own atom in a shaken supercell, the resistance came within 1.5% of the clean boundary's, and our margin for a real change is twice that. Without the refined run, what the guests add in the main method moved by a median 0.2% of the clean boundary's resistance, and by at most 3%, in 51 cells of 19 cases. A null test at copper's coherent twin was then 3.6% off, so without that run the margin is 7% at a boundary that reflects under a tenth.", "lab_check": "We found no usable measurement of what a known amount of an impurity adds to a boundary's resistance. On elemental metals' clean boundaries this method missed its lab check, as in earlier studies, since real polycrystals resisted up to several times as much.", "the_dilute_site": {"about": "In r²SCAN, PBEsol and RPBE, on r²SCAN's structures, scaled to each method's lattice, at a fixed length and at 0 K. A negative energy favours the boundary over the guest's lowest site in the bulk. In 20 tests, twice the area moved such an energy by about 0.04 eV on average (3 to 6% of the mean size), and by 0.2 eV at most. The lab check above isn't of these energies.", "sort": "an added atom", "distance_from_the_boundary's_plane_A": 0.0, "segregation_energy_eV": {"r²SCAN": -2.37, "PBEsol": -2.51, "RPBE": -2.22}}, "by_coverage": [{"guests_per_nm2": 1.55, "guests'_spacing_along_their_rows_and_between_those_A": [8.3, 7.7], "doubts": ["Some of these results are doubtful; see the notes after them."], "results": {"r²SCAN": {"specific_resistance_fOhm_m2": 0.668, "conductance_per_fOhm_m2": 0.8097, "perfect_crystal's_ballistic_conductance_per_fOhm_m2": 1.76, "percent_of_channels_reflected": 54.1, "program's_estimate_of_the_k_sum's_error_in_the_conductance_percent": 0.9}, "PBEsol": {"specific_resistance_fOhm_m2": 0.666, "conductance_per_fOhm_m2": 0.8103, "perfect_crystal's_ballistic_conductance_per_fOhm_m2": 1.76, "percent_of_channels_reflected": 53.9, "program's_estimate_of_the_k_sum's_error_in_the_conductance_percent": 1.0}, "LAK": {"specific_resistance_fOhm_m2": 0.676, "conductance_per_fOhm_m2": 0.8055, "perfect_crystal's_ballistic_conductance_per_fOhm_m2": 1.77, "percent_of_channels_reflected": 54.5, "program's_estimate_of_the_k_sum's_error_in_the_conductance_percent": 0.9}}, "clean_boundary's_specific_resistance_fOhm_m2": {"r²SCAN": 0.743, "PBEsol": 0.741, "LAK": 0.749}, "added_resistance_fOhm_m2": {"r²SCAN": -0.074, "PBEsol": -0.076, "LAK": -0.072}, "added_as_percent_of_the_clean": {"r²SCAN": -10, "PBEsol": -10, "LAK": -10}, "agreement": "All 3 methods with a value have it lower the resistance, by 10%.", "in_r²SCAN": {"guest's_neighbours_within_1.25_times_its_shortest_bonds_A": {"Ru": [2.23, 2.23, 2.33, 2.35, 2.35, 2.46, 2.46, 2.69]}, "widening_over_the_clean_boundary_A": 0.13, "grains'_slide_from_the_start_A": 0.01, "largest_change_in_a_distance_under_3.5_A_from_the_start_A": 0.03, "guest's_Bader_charge_e": -0.62}, "notes_on_the_results": {"doubts": ["In r²SCAN and PBEsol and LAK this cell or the clean one lacks the second, refined self-consistent run, so their difference is less sure.", "In the transmission's longer slab r²SCAN leaves a force of 0.17 eV/Å on a relaxed atom."]}}, {"guests_per_nm2": 3.1, "guests'_spacing_along_their_rows_and_between_those_A": [4.7, 6.9], "doubts": ["Some of these results are doubtful; see the notes after them."], "results": {"r²SCAN": {"specific_resistance_fOhm_m2": 0.626, "conductance_per_fOhm_m2": 0.8372, "perfect_crystal's_ballistic_conductance_per_fOhm_m2": 1.76, "percent_of_channels_reflected": 52.4, "program's_estimate_of_the_k_sum's_error_in_the_conductance_percent": 0.8}, "PBEsol": {"specific_resistance_fOhm_m2": 0.623, "conductance_per_fOhm_m2": 0.8372, "perfect_crystal's_ballistic_conductance_per_fOhm_m2": 1.75, "percent_of_channels_reflected": 52.2, "program's_estimate_of_the_k_sum's_error_in_the_conductance_percent": 0.8}, "LAK": {"specific_resistance_fOhm_m2": 0.634, "conductance_per_fOhm_m2": 0.8335, "perfect_crystal's_ballistic_conductance_per_fOhm_m2": 1.77, "percent_of_channels_reflected": 52.8, "program's_estimate_of_the_k_sum's_error_in_the_conductance_percent": 0.8}}, "clean_boundary's_specific_resistance_fOhm_m2": {"r²SCAN": 0.743, "PBEsol": 0.741, "LAK": 0.749}, "added_resistance_fOhm_m2": {"r²SCAN": -0.116, "PBEsol": -0.118, "LAK": -0.115}, "added_as_percent_of_the_clean": {"r²SCAN": -16, "PBEsol": -16, "LAK": -15}, "agreement": "All 3 methods with a value have it lower the resistance, by 15% to 16%.", "in_r²SCAN": {"guest's_neighbours_within_1.25_times_its_shortest_bonds_A": {"Ru": [2.25, 2.25, 2.33, 2.36, 2.36, 2.49, 2.51, 2.66]}, "widening_over_the_clean_boundary_A": 0.25, "grains'_slide_from_the_start_A": 0.02, "largest_change_in_a_distance_under_3.5_A_from_the_start_A": 0.17, "guest's_Bader_charge_e": -0.61}, "notes_on_the_results": {"doubts": ["In r²SCAN and PBEsol and LAK this cell or the clean one lacks the second, refined self-consistent run, so their difference is less sure.", "In the transmission's longer slab r²SCAN leaves a force of 0.18 eV/Å on a relaxed atom."]}}], "the_boundary": {"about": "In r²SCAN, for the clean boundary in the periodic bicrystal. A bond joins atoms within 3.24 Å. An atom is disturbed if its neighbours lie, as a root mean square, over a tenth of the shortest bond from their places in either grain.", "lattice_constants_A": [2.704, 2.704, 4.262], "energy_J_m2": 1.985, "excess_volume_A3_per_A2": 0.33, "repeat's_area_A2": 32.3, "the_boundary's_plane_is": "a mirror", "disturbed_atoms_per_nm2": 31.0, "net_bonds_missing_per_nm2": 18.6, "shortest_distances_A": {"bicrystal": {"Ru–Ru": 2.32}, "bulk": {"Ru–Ru": 2.64}}}, "structure_at_3.1_guests_per_nm2": {"guest's_place_among_the_atoms_between_counted_from_0": 23, "repeat_in_the_plane_A": [[4.6836, 0.0, 0.0], [0.0, 6.8859, 0.0]], "lower_crystal": {"fills_the_heights_below_A": 3.091, "vectors_A": [[4.6836, 0.0, 0.0], [0.0, 6.8859, 0.0], [-2.3418, 1.0619, 0.8369]], "atoms_A": [["Ru", 0.389, 5.952, 4.346], ["Ru", 1.95, 4.633, 6.02]]}, "atoms_between_A": [["Ru", 4.291, 1.433, 3.516], ["Ru", 2.733, 4.875, 3.519], ["Ru", 1.952, 2.502, 4.341], ["Ru", 0.389, 5.941, 4.347], ["Ru", 4.293, 3.564, 5.183], ["Ru", 2.733, 0.123, 5.182], ["Ru", 1.955, 4.623, 6.019], ["Ru", 0.39, 1.179, 6.015], ["Ru", 2.734, 2.235, 6.852], ["Ru", 4.293, 5.676, 6.862], ["Ru", 0.389, 3.3, 7.685], ["Ru", 1.961, 6.747, 7.694], ["Ru", 4.291, 0.913, 8.53], ["Ru", 2.733, 4.37, 8.544], ["Ru", 1.931, 1.984, 9.312], ["Ru", 0.412, 5.414, 9.351], ["Ru", 4.326, 3.039, 10.229], ["Ru", 2.703, 6.493, 10.237], ["Ru", 0.423, 0.654, 11.035], ["Ru", 1.93, 4.146, 11.104], ["Ru", 4.286, 5.083, 11.77], ["Ru", 2.67, 1.801, 11.768], ["Ru", 0.439, 2.794, 12.997], ["S", 4.067, 0.348, 13.003], ["Ru", 2.043, 6.07, 13.018], ["Ru", 2.661, 1.783, 14.244], ["Ru", 4.276, 5.068, 14.247], ["Ru", 1.922, 4.132, 14.907], ["Ru", 0.417, 0.641, 14.975], ["Ru", 2.695, 6.478, 15.774], ["Ru", 4.319, 3.026, 15.783], ["Ru", 0.404, 5.4, 16.662], ["Ru", 1.923, 1.97, 16.701], ["Ru", 2.725, 4.357, 17.469], ["Ru", 4.284, 0.898, 17.482], ["Ru", 1.954, 6.734, 18.318], ["Ru", 0.381, 3.287, 18.327], ["Ru", 4.286, 5.662, 19.15], ["Ru", 2.726, 2.221, 19.16], ["Ru", 0.383, 1.166, 19.998], ["Ru", 1.948, 4.61, 19.994], ["Ru", 2.726, 0.109, 20.831], ["Ru", 4.286, 3.551, 20.829], ["Ru", 0.383, 5.929, 21.665], ["Ru", 1.945, 2.489, 21.671], ["Ru", 2.727, 4.863, 22.493], ["Ru", 4.285, 1.42, 22.497]], "upper_crystal": {"fills_the_heights_above_A": 22.922, "vectors_A": [[-4.6836, 0.0, 0.0], [0.0, -6.8859, 0.0], [2.3418, -1.0619, 0.8369]], "atoms_A": [["Ru", 4.287, 0.921, 17.482], ["Ru", 2.725, 2.24, 19.156]]}}, "run_times": ["r²SCAN relaxation between two leads, in our DFT code (78 atoms): 11 s on one H200.", "r²SCAN relaxation of a bicrystal and its third vector, in our DFT code, 2 runs (120 to 121 atoms): 37 to 185 s each on 32 vCPUs (AMD EPYC).", "r²SCAN relaxation between two leads, in our DFT code, 2 runs (79 to 157 atoms): 263 to 413 s each on 32 vCPUs (AMD EPYC, Intel Xeon).", "r²SCAN transmission in our DFT code, 3 runs (118 to 237 atoms): 574 to 14,931 s each on 32 vCPUs (AMD EPYC, Intel Xeon).", "PBEsol transmission in our DFT code, 3 runs (118 to 237 atoms): 804 to 10,686 s each on 32 vCPUs (AMD EPYC, AMD EPYC 9755, Intel Xeon).", "LAK transmission in our DFT code, in which at least one calculation stopped for want of memory (237 atoms): 2,367 s on 32 vCPUs (Intel Xeon).", "LAK transmission in our DFT code (237 atoms): 360 s on one H100.", "LAK transmission in our DFT code, 2 runs (118 to 119 atoms): 1,221 to 1,419 s each on 32 vCPUs (AMD EPYC, Intel Xeon).", "r²SCAN relaxation of a bicrystal and its third vector, in our DFT code, 2 runs (60 to 61 atoms): 25 to 225 s each on 16 vCPUs (AMD EPYC, Intel Xeon)."]}